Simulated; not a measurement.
{"material": "amorphous SiO₂/largely crystalline HfO₂ with an oxide layer of 50% Ca and 50% La, at 3.6×10¹⁴ cations/cm²", "family": "thinner and thicker dipole layers between amorphous silica and largely crystalline hafnia", "design": {"dopant": "Ca", "codopant": "La", "share": 50, "cations": 4}, "added_cations_1e14_per_cm2": {"Ca": 1.81, "La": 1.81}, "method": "Learned potentials made this structure. NEP89 quenched the two films, and PET-MAD relaxed them, and then, with every mass set to 25 u, melted the middle of the stack at 5000 K, held it at 3200 K for 4.5 ps, cooled it to 1400 K in 9 ps and then to 100 K, and relaxed it. r²SCAN at 500 eV (PAW, Γ point, dipole correction) then relaxed it for up to 12 steps, towards 0.12 eV/Å. Atoms tagged 0 stayed where the potentials put them, and those tagged 2 moved as one body. The undoped stacks' and crystalline oxides' values were calculated beforehand in the DFT code, with the same PAW files. A threshold shift is the vacuum step of a blank, which is the same stack with a layer of HfO₂, less this stack's. The blank's layer has as many cations as this one. What HSE06 adds to the blank is taken from a blank with eight. No cell was tested for whether bonds still join the silica to the hafnia.", "check_against_measurements": "At this dose the method failed its check. With La, Al and Y, mean shifts from the blank were 0.165 V off, where predicting no shift gives 0.166, though the three came out in the measured order. From the stack with no layer, which wasn't the check's zero, they were 0.05 V off. The measured values were interpolated or scaled from other doses, and the other elements and quantities are unchecked at this one. No measured shift was compared for Ca. Measured with La alone, in other stacks: −55 mV for each 10¹⁴/cm² (Suarez-Segovia et al., IEEE Electron Device Letters), and −0.35 V from a cap of unknown dose (Sato et al., VLSI Symposium 2008).", "limits": "There is no silicon channel, gate metal or fixed charge, and the layer was put at the interface by hand. The potentials have no explicit long-range electrostatics. PET-MAD's energies favour large dipoles more than r²SCAN's do, so it probably exaggerates differences between layers. The slab's free faces can set its gap. The melt's height is fixed by an assumed volume for each oxide, which the added thickness mostly repeats.", "note": "This is one small glass. Its step scatters from glass to glass by 0.6 to 1.2 V, depending on the layer, so only the mean of many is a prediction. A state's shares are as the DFT code divides it among the atoms, and another division would give other shares.", "zero_of_the_shifts": "The blank only adds HfO₂ to HfO₂, which should shift nothing, yet its vacuum step lies 0.21 ± 0.05 V from that of the stack with no layer, for an unknown cause. So the zero of these shifts is unsure by about that much, and those from the blank were mostly more negative than the measured ones.", "threshold_shift_of_all_cells_V": {"mean": -0.35, "standard_error": 0.078, "cells": 127, "mean_from_the_stack_with_no_layer": -0.136}, "r2SCAN": {"vacuum_step_hafnia_less_silica_eV": -0.62, "slab_gap_eV": 4.191, "highest_filled_state_shares": {"O": 0.95, "Si": 0.0, "Hf": 0.05, "La": 0.0, "Ca": 0.0}, "lowest_empty_state_shares": {"O": 0.56, "Si": 0.1, "Hf": 0.21, "La": 0.09, "Ca": 0.03}, "threshold_shift_V": -0.89, "largest_force_left_eV_per_angstrom": 0.222, "dopants": {"Ca": {"effective_coordination_number": 5.14, "oxygen_bond_angstrom": 2.363, "share_of_its_oxygens_on_Si": 0.58, "share_of_its_oxygens_on_Hf": 0.58}, "La": {"effective_coordination_number": 5.34, "oxygen_bond_angstrom": 2.451, "share_of_its_oxygens_on_Si": 0.42, "share_of_its_oxygens_on_Hf": 0.83}}, "Si_O_Si_bridges": 39, "oxygens_on_one_Si": 19, "O_O_bonds": 0}, "structure_from_the_learned_potentials": {"cell_angstrom": [10.5, 10.5, 28.0], "elements": "O O O O O O Si O Si Si Si O O O O O Si Si Si O O O O O O Si Si Si O O O Si O O O O Si O O O O Si O O O O Si Si O O Si Si O O Si O O O O O Si Si Si Si O O O Si O O O Si O O Hf O O Hf O Hf O O O Hf O Hf O O O O Hf O Hf Hf Hf Hf O O O O O O Hf O O O Hf O Hf O O O O Hf O O Hf Hf O O O Hf O O Hf O Hf O O O Hf Hf O O O Hf Hf O O O O Hf O O O O La La O O Ca O Ca", "tags": "101110011011010001010010011000100001011110010000100011110011111001010101211122122221221112212111211211222111121122221212211221122111221221112221111111111", "positions_angstrom": [[8.292, 2.614, 10.06], [5.072, 6.774, 6.571], [8.065, 6.506, 10.291], [8.194, 5.955, 14.029], [8.668, 4.3, 12.147], [7.881, 7.636, 6.234], [1.552, 8.604, 6.576], [5.412, 6.295, 10.148], [3.868, 6.129, 9.799], [4.148, 9.952, 6.409], [7.374, 6.729, 15.26], [3.143, 7.615, 10.005], [2.979, 3.093, 6.478], [4.366, 0.713, 13.124], [3.766, 5.393, 8.301], [9.77, 1.144, 8.666], [4.413, 2.364, 6.71], [4.674, 8.405, 17.774], [8.202, 1.289, 9.07], [3.144, 5.059, 10.752], [1.189, 4.68, 8.06], [5.832, 3.13, 6.402], [4.348, 8.307, 14.166], [2.469, 7.542, 7.441], [9.342, 5.638, 5.513], [9.359, 3.521, 10.885], [3.392, 1.258, 11.987], [9.357, 4.074, 5.96], [6.7, 7.83, 8.426], [0.802, 9.751, 7.44], [0.75, 6.823, 9.98], [0.252, 5.694, 8.921], [4.373, 0.968, 5.862], [9.897, 6.681, 7.921], [2.63, 5.498, 5.978], [8.273, 6.51, 16.659], [3.447, 0.871, 8.863], [7.036, 8.267, 14.894], [0.998, 9.6, 9.872], [9.052, 9.011, 11.833], [0.121, 2.711, 11.558], [7.42, 2.819, 6.682], [1.883, 1.278, 8.68], [1.793, 0.805, 12.254], [0.444, 3.66, 5.872], [4.423, 2.023, 8.298], [1.805, 4.212, 6.603], [0.62, 0.262, 8.679], [6.53, 8.504, 10.963], [3.784, 10.035, 8.002], [9.432, 7.019, 6.38], [6.34, 7.835, 6.848], [3.703, 7.217, 16.897], [10.008, 4.681, 9.964], [6.728, 7.236, 9.946], [1.695, 4.969, 12.938], [8.34, 2.939, 5.274], [7.462, 1.465, 7.615], [1.455, 2.517, 14.149], [3.735, 0.78, 10.471], [0.696, 1.925, 12.86], [8.352, 4.297, 13.788], [3.127, 4.58, 12.279], [3.541, 6.37, 7.026], [8.438, 3.956, 7.358], [7.728, 0.084, 10.022], [2.795, 9.296, 5.704], [7.586, 9.647, 11.388], [5.598, 9.187, 6.284], [5.982, 5.886, 15.43], [0.24, 7.899, 5.837], [1.637, 8.14, 10.4], [7.724, 3.076, 20.708], [5.832, 7.291, 18.078], [2.507, 6.537, 18.562], [8.727, 10.169, 16.814], [7.723, 10.077, 20.709], [3.885, 1.322, 21.206], [3.967, 2.708, 16.852], [1.219, 6.571, 22.301], [7.767, 1.324, 22.666], [10.251, 6.573, 20.907], [10.25, 3.073, 20.909], [10.161, 4.7, 17.373], [2.514, 4.822, 22.677], [1.22, 3.071, 22.301], [3.076, 4.894, 15.468], [5.84, 9.637, 17.915], [8.842, 3.188, 17.043], [7.767, 4.824, 22.664], [6.474, 3.071, 22.295], [3.72, 8.279, 19.154], [9.137, 4.822, 21.193], [2.653, 3.255, 18.317], [4.805, 0.92, 17.362], [0.18, 9.564, 12.901], [0.073, 1.322, 22.721], [1.086, 3.293, 16.802], [10.038, 0.949, 13.423], [5.327, 1.321, 22.726], [3.596, 9.716, 17.188], [6.959, 10.348, 12.685], [1.22, 10.071, 22.301], [0.073, 4.823, 22.723], [2.473, 6.575, 20.719], [0.429, 5.924, 16.022], [1.253, 4.451, 14.846], [1.241, 4.976, 18.61], [7.649, 3.074, 18.632], [10.25, 10.072, 20.91], [1.386, 8.224, 11.99], [0.966, 0.478, 17.545], [4.998, 10.072, 20.914], [6.474, 6.571, 22.294], [2.514, 1.325, 22.678], [5.326, 8.321, 22.726], [5.711, 9.748, 14.114], [9.137, 1.322, 21.194], [0.056, 8.939, 14.634], [2.472, 3.076, 20.718], [7.724, 6.576, 20.708], [7.426, 6.41, 18.606], [1.224, 8.105, 18.315], [2.515, 8.324, 22.675], [3.886, 8.322, 21.204], [8.883, 1.309, 19.138], [4.205, 6.49, 14.95], [5.327, 4.822, 22.726], [7.766, 8.323, 22.663], [6.454, 1.526, 18.268], [2.114, 9.911, 18.589], [7.795, 10.167, 18.509], [0.072, 8.321, 22.723], [4.998, 3.072, 20.914], [3.408, 1.324, 18.986], [6.474, 10.071, 22.296], [9.138, 8.322, 21.193], [8.606, 8.308, 18.976], [9.028, 4.927, 19.058], [5.532, 0.721, 15.477], [4.998, 6.571, 20.912], [3.885, 4.821, 21.205], [2.472, 10.078, 20.719], [6.517, 4.65, 18.529], [3.434, 2.92, 12.222], [3.688, 4.817, 19.016], [4.912, 2.984, 14.531], [10.038, 1.374, 16.0], [9.714, 3.85, 14.528], [4.309, 5.175, 13.215], [10.017, 8.227, 16.677], [7.055, 3.443, 14.146], [9.49, 6.582, 11.793]]}, "structure_after_r2SCAN": {"cell_angstrom": [10.5, 10.5, 28.0], "elements": "O O O O O O Si O Si Si Si O O O O O Si Si Si O O O O O O Si Si Si O O O Si O O O O Si O O O O Si O O O O Si Si O O Si Si O O Si O O O O O Si Si Si Si O O O Si O O O Si O O Hf O O Hf O Hf O O O Hf O Hf O O O O Hf O Hf Hf Hf Hf O O O O O O Hf O O O Hf O Hf O O O O Hf O O Hf Hf O O O Hf O O Hf O Hf O O O Hf Hf O O O Hf Hf O O O O Hf O O O O La La O O Ca O Ca", "tags": "101110011011010001010010011000100001011110010000100011110011111001010101211122122221221112212111211211222111121122221212211221122111221221112221111111111", "positions_angstrom": [[8.22, 2.639, 10.004], [5.072, 6.774, 6.571], [7.964, 6.443, 10.302], [7.92, 6.044, 13.692], [8.746, 4.214, 12.135], [7.881, 7.636, 6.234], [1.552, 8.604, 6.576], [5.33, 6.294, 10.168], [3.794, 6.132, 9.793], [4.148, 9.952, 6.409], [7.102, 6.736, 14.957], [3.104, 7.636, 10.01], [2.979, 3.093, 6.478], [4.278, 0.8, 13.056], [3.766, 5.393, 8.301], [9.77, 1.144, 8.666], [4.413, 2.364, 6.71], [4.093, 8.251, 17.391], [8.202, 1.289, 9.07], [2.914, 5.057, 10.603], [1.189, 4.68, 8.06], [5.832, 3.13, 6.402], [4.261, 8.418, 13.972], [2.469, 7.542, 7.441], [9.342, 5.638, 5.513], [9.33, 3.515, 10.786], [3.278, 1.288, 11.936], [9.357, 4.074, 5.96], [6.7, 7.83, 8.426], [0.802, 9.751, 7.44], [0.718, 6.836, 9.973], [0.252, 5.694, 8.921], [4.373, 0.968, 5.862], [9.897, 6.681, 7.921], [2.63, 5.498, 5.978], [7.972, 6.305, 16.34], [3.447, 0.871, 8.863], [6.938, 8.309, 14.732], [0.96, 9.604, 9.887], [8.974, 8.945, 11.795], [0.138, 2.665, 11.264], [7.42, 2.819, 6.682], [1.883, 1.278, 8.68], [1.699, 0.761, 12.202], [0.444, 3.66, 5.872], [4.423, 2.023, 8.298], [1.805, 4.212, 6.603], [0.62, 0.262, 8.679], [6.462, 8.512, 10.928], [3.784, 10.035, 8.002], [9.432, 7.019, 6.38], [6.34, 7.835, 6.848], [3.163, 7.159, 16.426], [9.936, 4.72, 9.914], [6.657, 7.218, 9.948], [1.419, 4.998, 12.801], [8.34, 2.939, 5.274], [7.462, 1.465, 7.615], [1.086, 2.57, 13.957], [3.7, 0.77, 10.46], [0.546, 1.902, 12.625], [8.18, 4.397, 13.674], [2.847, 4.59, 12.135], [3.541, 6.37, 7.026], [8.438, 3.956, 7.358], [7.738, 0.071, 9.999], [2.795, 9.296, 5.704], [7.534, 9.638, 11.353], [5.598, 9.187, 6.284], [5.677, 5.968, 15.075], [0.24, 7.899, 5.837], [1.6, 8.144, 10.41], [7.098, 2.908, 20.313], [5.256, 7.127, 17.723], [1.746, 6.353, 18.001], [8.236, 10.104, 16.491], [7.097, 9.909, 20.314], [3.259, 1.154, 20.81], [3.407, 2.536, 16.549], [0.594, 6.404, 21.906], [7.142, 1.156, 22.27], [9.626, 6.406, 20.512], [9.625, 2.905, 20.514], [9.584, 4.596, 16.998], [1.889, 4.654, 22.282], [0.594, 2.904, 21.906], [2.956, 4.782, 15.177], [5.302, 9.451, 17.437], [8.389, 2.974, 16.71], [7.141, 4.656, 22.269], [5.849, 2.903, 21.9], [3.114, 8.091, 18.735], [8.511, 4.655, 20.798], [2.039, 3.076, 18.055], [4.26, 0.794, 17.085], [0.092, 9.588, 12.814], [-0.552, 1.154, 22.326], [0.651, 3.236, 16.473], [9.816, 0.955, 13.058], [4.702, 1.153, 22.331], [3.033, 9.634, 16.827], [6.912, 10.4, 12.615], [0.595, 9.903, 21.906], [-0.553, 4.655, 22.328], [1.848, 6.407, 20.324], [0.511, 5.966, 16.171], [1.089, 4.444, 14.776], [0.545, 4.744, 18.414], [7.114, 2.885, 18.244], [9.624, 9.904, 20.515], [1.327, 8.204, 12.001], [0.499, 0.576, 17.383], [4.372, 9.904, 20.518], [5.848, 6.403, 21.899], [1.889, 1.157, 22.283], [4.701, 8.153, 22.331], [5.619, 9.848, 14.024], [8.512, 1.154, 20.798], [-0.084, 9.177, 14.609], [1.846, 2.908, 20.323], [7.099, 6.408, 20.313], [6.833, 6.214, 18.215], [0.614, 8.057, 18.036], [1.889, 8.156, 22.28], [3.261, 8.154, 20.809], [8.32, 1.139, 18.76], [3.907, 6.573, 14.591], [4.701, 4.654, 22.331], [7.141, 8.155, 22.268], [5.861, 1.329, 18.105], [1.586, 9.797, 18.259], [7.21, 10.018, 18.143], [-0.553, 8.153, 22.328], [4.372, 2.904, 20.518], [2.899, 1.154, 18.684], [5.848, 9.903, 21.9], [8.512, 8.154, 20.798], [8.007, 8.141, 18.559], [8.398, 4.728, 18.672], [5.35, 0.83, 15.348], [4.373, 6.403, 20.517], [3.259, 4.654, 20.81], [1.846, 9.91, 20.324], [5.987, 4.438, 17.822], [3.175, 2.94, 12.13], [3.039, 4.697, 18.579], [4.732, 3.097, 14.526], [9.653, 1.226, 15.715], [9.453, 4.267, 14.671], [4.056, 5.277, 12.947], [9.486, 8.194, 16.455], [6.925, 3.499, 14.0], [9.467, 6.551, 11.726]]}, "run_times": ["melt and quench of 2 cells with the learned potential PET-MAD, 64 runs (153 atoms): 2,078 to 5,791 s each on 4 vCPUs (AMD EPYC, Intel Xeon).", "r²SCAN relaxation, 127 runs (153 atoms): 92 to 796 s each on 16 vCPUs (AMD EPYC, Intel Xeon).", "HSE06 single point, 4 runs (153 atoms): 467 to 1,190 s each on 16 vCPUs (AMD EPYC, Intel Xeon)."]}